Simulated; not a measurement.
{"formula": "LiCl", "space_group": "Fm-3m", "property": "relaxed structure and ground state", "method": {"name": "PBE+D3", "program": "dft", "in_general": "The crystal is relaxed with density functional theory in a plane-wave PAW code, using PBE+D3, with spin. That is PBE, a GGA functional, with the D3(BJ) correction for dispersion forces. DFT starts from a learned potential's guess (PET-MAD or PET-OMat) where that lies near the starting structure, and from the starting structure too where the guess goes far. A few collinear magnetic orders are tried wherever a moment survives, and the relaxation keeps the starting symmetry unless such an order lowers it. All this is at 0 K, for perfectly ordered crystals, without zero-point energy, spin–orbit coupling or a Hubbard U."}, "structure": {"cell": {"a": 5.036}, "sites": [["Li", "4a", 0, 0, 0], ["Cl", "4b", 0.5, 0.5, 0.5]], "relaxed_in": "PBE+D3", "starting_structure": "a measured one from the Crystallography Open Database", "before_relaxation": {"space_group": "Fm-3m", "cell": {"a": 5.143}, "sites": [["Li", "4a", 0, 0, 0], ["Cl", "4b", 0.5, 0.5, 0.5]]}}, "values": {"volume_Å3_per_atom": 15.97, "density_g_per_cm3": 2.2, "formation_energy_eV_per_atom": -1.986, "band_gap_eV": 6.65, "least_direct_gap_eV": 6.65, "magnetic_order": "none"}, "measured": ["Measured at an unlisted temperature: a = 5.143 Å (Physikalische Zeitschrift 24, 209, 1923; COD 1010326). Cells that old were often given in kX units, and so may be 0.2% too short. The relaxed volume is 6.1% smaller."], "notes_on_the_results": {"notes": ["Relaxed LiCl: space group Fm-3m, 2 atoms in the primitive cell, 15.97 Å³ per atom, 2.20 g/cm³", "Neighbours: Li has 6 Cl at 2.52 Å [LiCl₆ octahedron]. Cl has 6 Li at 2.52 Å. The shortest Li–Li distance is 3.56 Å.", "Formation energy: −1.986 eV per atom, from bcc Li (space group Im-3m) and Cl₂ molecules.", "Magnetism: no moments survive from a start with parallel spins.", "Band gap (PBE+D3): 6.65 eV, direct, at Γ. The valence bands are as high at a point near k = (0.17, 0.17, 0), to within 0.01 eV. Here k is in the reciprocal axes of the conventional cell."]}, "run_times": {"this_calculation": ["PBE+D3 single point, 2 runs (2 atoms): 1 s (7×7×7 k-mesh, spin-polarised) and 1 s (11×11×11 k-mesh) on 4 vCPUs (Intel Xeon).", "PBE+D3 relaxation (2 atoms, 7×7×7 k-mesh, 5 steps): 2 s on 4 vCPUs (Intel Xeon).", "PBE+D3 single point with band energies, 2 runs (2 atoms, 7×7×7 k-mesh): 1 s (bands at 73 k-points) and 1 s (bands at 9 k-points) on 4 vCPUs (Intel Xeon).", "s-dftd3, D3 dispersion energies at several volumes (2 atoms): 1 s on 4 vCPUs (AMD EPYC).", "Together these used 28 vCPU-seconds."]}}